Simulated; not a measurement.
{"compound": "Al(PMe3)Cl3", "formula": "C3H9AlCl3P", "g_per_mol": 209.4, "ligands_with_charges_guessed_from_their_bond_lengths": {"PMe3": "CP(C)C, bound by 1 P", "Cl": "[Cl-], bound by 1 Cl"}, "crystal": "The start is a measured structure (at 100 K, Burt et al., 2014, doi:10.1039/c4dt02051k; COD 7031945). As it's used here, it's in P2_1/m and is made of molecules, with 2 C3H9AlCl3P in a primitive cell.", "method": "Plane-wave PAW DFT in VASP 6.6.1, at 520 eV, without spin–orbit coupling. rev-vdW-DF2 relaxed the crystal, with its cell and in its starting symmetry unless a mode at Γ proved clearly unstable, and the free molecule. r²SCAN-D4, r²SCAN+rVV10 and, in all but the dearest crystals, PBE0-D4 are single points on those structures. The compound is taken to stay this crystal and to evaporate whole: melting, other crystal forms, the loss of a ligand and decomposition weren't calculated, so a value doesn't show that it can be sublimed. Each molecule is in a cube that keeps it over 9 Å from its images, with a dipole correction. The crystal's k-mesh is 3×2×2 for its energies, in a primitive cell of 6.4×7.6×10.2 Å. PBE0's exact exchange is cut off at 7 Å in both phases. No larger or smaller molecule was tried in the vapour. Every method shares rev-vdW-DF2's harmonic vibrations. The crystal has no thermal expansion or disorder, which overstates the entropy of sublimation and the pressure. The gas is ideal, with one conformer and any mirror image. Above its melting point the real pressure is the liquid's, which is lower. The vibrations come from finite differences, of 0.015 Å in the gas and 0.015 Å in the crystal, in a cell of 136 atoms at one k-point, with Phonopy and no dipole–dipole correction. Imaginary modes count as real, and none as under 8 cm⁻¹. By our own approximation, each group that can turn has a weak further spring, so that its entropy tends to a free rotor's and doesn't grow without limit.", "known_errors": ["In a check against measurements, rev-vdW-DF2 met our marks for enthalpies and temperatures, but missed our mark for changes between like compounds. They're mostly halides, carbonyls, cyclopentadienyls and β-diketonates, with no amide or alkoxide. Some vibrations, single points and gases' shapes were redone after its first scores.", "On 69 measured crystals the enthalpy's mean error was 13% in rev-vdW-DF2, 13% in r²SCAN-D4, 19% in r²SCAN+rVV10 and 11% in PBE0-D4, with biases of +8%, +3%, +17% and +3%. Part of that is the measurements', as two of one compound differ by 13% on average, in the 39 that have several. In rev-vdW-DF2 the change between 92 like pairs was off by 14 kJ/mol (81% of its mean size), with the right sign in 40 of the 53 changes of 10 kJ/mol or more.", "On 29, the kelvins at which a measured pressure is reached were off by 8%, 12%, 8% and 12%, in that order of methods, and the pressures by a mean 1.0, 1.6, 1.0 and 1.7 powers of ten. For the 16 metal-organics, hypothetical packings included, log10 of the calculated pressure over the measured one averaged +1.2, +1.9, +0.1 and +2.4, and 9 M(acac)3's entropies of sublimation were 12 to 20% too high, which r²SCAN+rVV10's high enthalpies offset.", "Hypothetical packings were off by 24% in 25 enthalpies and 15% in 6 temperatures, in rev-vdW-DF2. The worst temperature, ZrBr4's, was off by -44%.", "A second DFT program, our DFT code, repeated 44 early crystals' static energies on the same structures. It differed by a mean 1.5% in r²SCAN+rVV10, but was always lower in rev-vdW-DF2: by 4 to 7% for compounds with carbon, and by up to 18% for halides.", "In small crystals, 680 eV (six tested) or finer grids (five) moved the static energies by 0.6% at most. Another 3 Å on the least vacuum and the mesh's least repeat (eleven) moved them by up to 0.3%, or 2% in SbI3. A larger cell for the vibrations moved six crystals' entropies by up to 1.6%, and their lowest optical modes by up to 7%, but in 39 whose first cell had forces of over 0.04 eV/Å it moved the entropy by up to 6%, and in 17 of those a low mode by 10 to 58%. ", "For a random 30 early molecules of over 35 atoms, a longer search of the gas's shapes, from another seed, gained at most 0.6 kJ/mol (0.3% of the static energy). "], "spin": {"net_unpaired_electrons": "0", "about": "No other spin of the crystal's own molecule was calculated."}, "sublimation": [{"change": "Al(PMe3)Cl3, crystal → Al(PMe3)Cl3, gas", "static_energy_kJ_per_mol": {"rev-vdW-DF2": 108.5, "r²SCAN-D4": 99.3, "r²SCAN+rVV10": 107.7, "PBE0-D4": 105.2, "range": "9.2 kJ/mol, 9% of their mean size"}, "enthalpy_at_298_K_kJ_per_mol": {"rev-vdW-DF2": 103.7, "r²SCAN-D4": 94.5, "r²SCAN+rVV10": 102.9, "PBE0-D4": 100.4, "range": "9.2 kJ/mol, 9% of their mean size"}, "entropy_at_298_K_and_1_bar_J_per_mol_K": 204, "zero_point_change_kJ_per_mol": -3.0}], "vapour_pressure_over_the_crystal": {"°C": [25, 75, 125, 175], "log10_Pa": {"r²SCAN-D4": [-0.9, 1.5, 3.2, 4.6], "r²SCAN+rVV10": [-2.4, 0.2, 2.1, 3.6], "PBE0-D4": [-1.9, 0.6, 3.9]}, "K_at_which_it_is_133_Pa_(1_Torr)": {"rev-vdW-DF2": 401, "r²SCAN-D4": 365, "r²SCAN+rVV10": 398, "PBE0-D4": 388, "range": "36 K, 9% of their mean size"}}, "parts_of_the_first_static_energy_kJ_per_mol": {"parting_the_rigid_molecules_in_rev-vdW-DF2": 124.7, "their_relaxing_in_the_gas_in_rev-vdW-DF2": -16.2, "the_D4_term_of_r²SCAN-D4": 43.4, "the_D4_term_of_PBE0-D4": 80.2}, "in_rev-vdW-DF2": {"mean_bonds_Å": {"measured": {"Al–Cl": 2.129, "Al–P": 2.392}, "relaxed_crystal": {"Al–Cl": 2.15, "Al–P": 2.407}, "gas": {"Al–Cl": 2.131, "Al–P": 2.41}}, "crystal": {"density_g_per_cm3": 1.525, "short_contacts_between_molecules_Å": {"Cl···H": 2.68, "Cl···C": 3.65, "H···H": 2.68, "Cl···Al": 4.17}, "lowest_optical_modes_at_Γ_cm-1": "41 44 54 56 56 59 62 76 77 89 92 100", "space_group": "P2_1/m", "hall_symbol": "-P 2yb", "cell_Å_and_degrees": [6.388, 10.197, 7.626, 90.0, 113.337, 90.0], "fractional_sites": "Cl 0.2741 0.5765 0.7141; Cl 0.7523 0.7500 0.5743; P 0.0662 0.7500 0.2547; Al 0.0903 0.7500 0.5777; C 0.2061 0.6077 0.2065; C 0.7747 0.7500 0.0778; H 0.1245 0.5177 0.2279; H 0.3861 0.6068 0.3068; H 0.1961 0.6117 0.0589; H 0.7736 0.7500 0.9330; H 0.6856 0.8379 0.0960"}, "gas": {"Al(PMe3)Cl3": {"search": "The learned potential OrbMol-v2 relaxed 16 shaken starts, with any groups turned, and no other isomer tried. DFT relaxed the shape that it has in the crystal's start, and the potential's lowest. They ended within 0.3 kJ/mol.", "ligand_atoms_at_bonding_distance": "Al has 3 Cl and 1 P", "dipole_D": 7.69, "symmetry_within_0.3_Å": {"symmetry_number": 3}, "lowest_modes_cm-1": "25 50 50 116 116 126 169 172 172 194 194 231", "structure_Å": "Cl -1.042 -1.840 1.203; Cl 1.721 -1.348 -1.068; Cl 1.388 0.749 1.852; P -0.880 1.039 -0.846; Al 0.443 -0.523 0.426; C -1.833 0.243 -2.177; C 0.122 2.325 -1.656; C -2.100 1.929 0.170; H -2.503 -0.510 -1.738; H -1.138 -0.267 -2.860; H -2.425 0.982 -2.738; H 0.680 2.880 -0.888; H 0.844 1.844 -2.331; H -0.511 3.020 -2.227; H -1.573 2.479 0.963; H -2.774 1.200 0.642; H -2.686 2.632 -0.439"}}}, "run_times": ["r²SCAN single point on a molecule, to choose its spin, in VASP (17 atoms): 58 s on 16 vCPUs (Intel Xeon).", "rev-vdW-DF2 relaxation of a crystal and its cell in VASP (34 atoms): 84 s on 16 vCPUs (AMD EPYC).", "rev-vdW-DF2 force constants of a crystal by finite differences in VASP (136 atoms): 3,132 s on 16 vCPUs (AMD EPYC).", "phonons and free energies from the force constants, in Phonopy (34 atoms): 3 s on 4 vCPUs (AMD EPYC).", "single points on a crystal, up to r²SCAN+rVV10, in VASP (34 atoms): 89 s on 16 vCPUs (AMD EPYC).", "single points on a crystal, up to PBE0, in VASP (34 atoms): 438 s on 16 vCPUs (AMD EPYC).", "rev-vdW-DF2 single point on a molecule in its crystal's shape, in VASP (17 atoms): 85 s on 16 vCPUs (AMD EPYC).", "a search of a molecule's shapes, with the learned potential OrbMol-v2 (17 atoms): 19 s on 8 vCPUs (AMD EPYC).", "rev-vdW-DF2 relaxation of a molecule in VASP, 2 runs (17 atoms): 153 to 505 s each on 16 vCPUs (AMD EPYC).", "rev-vdW-DF2 force constants of a molecule by finite differences in VASP (17 atoms): 940 s on 16 vCPUs (AMD EPYC).", "single points on a molecule, up to r²SCAN+rVV10, in VASP (17 atoms): 185 s on 16 vCPUs (AMD EPYC).", "single points on a molecule, up to PBE0, in VASP (17 atoms): 67 s on 16 vCPUs (AMD EPYC)."]}